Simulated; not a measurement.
{"formula": "Sr4SiAs4", "space_group": "P-43n", "property": "Bader charges", "method": {"name": "r²SCAN+rVV10, with Bader's analysis of the density", "program": "our DFT code", "known_error": "In our tests on over 100 crystals, our DFT code's and VASP's mean charges of an element differed by 0.01 e in the median, and by about 0.3 e at most, in perchlorates, where our DFT code's match a calculation with all the electrons."}, "notes": ["Sites are numbered by element in the order of the structure's list, and are given only where an element's atoms differ by 0.05 e or more.", "A Bader charge is not an oxidation state: in a salt it's usually smaller, and in an alloy it also counts how the atoms share the space.", "Our own script averages the atoms' charges, and gives any maximum of the density on a bond between two like atoms of a non-metal or metalloid to those atoms.", "The remaining notes are on the crystal's structure and ground state.", "The gap in r²SCAN+rVV10 is typically 20 to 30% too narrow, by our tests."], "structure": {"cell": {"a": 12.713}, "sites": [["Sr", "8e", 0.1447, 0.1447, 0.1447], ["Sr", "24i", 0.0963, 0.3556, 0.8678], ["Si", "2a", 0, 0, 0], ["Si", "6c", 0.25, 0.5, 0], ["As", "8e", 0.3922, 0.3922, 0.3922], ["As", "24i", 0.1059, 0.3517, 0.6166]], "relaxed_in": "r²SCAN+rVV10", "starting_structure": "a calculated one from the Materials Project"}, "values": {"mean_charges_e": {"Sr": 1.43, "Si": 0.93, "As": -1.66}, "charges_of_unlike_sites_e": {"Si1": 0.98, "Si2": 0.92}, "mean_basin_volumes_Å3": {"Sr": 20.5, "Si": 13.1, "As": 40.5}}, "ground_state": {"method": "r²SCAN+rVV10", "program": "our DFT code", "energy_above_hull_meV_per_atom": 0, "magnetic_order": "none"}, "run_times": {"this_property": ["Our DFT code, r²SCAN+rVV10 single point with Bader charges (72 atoms, 3×3×3 k-mesh): 91 s on 16 vCPUs (AMD EPYC)."]}}